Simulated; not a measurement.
{"formula": "NbRhAuZn", "space_group": "P4mm", "property": "electric field gradients and quadrupole couplings", "method": {"name": "r²SCAN", "program": "dft", "known_error": "These runs use's own PAW data, which differ from the ground state's."}, "notes": ["The gradients are for atoms at rest. Vzz is the tensor's principal value of largest size. A coupling is the size of eQVzz/h, for the isotope's tabulated quadrupole moment Q (Stone, IAEA, INDC(NDS)-0833, 2021).", "Spin–orbit coupling is left out, which can move the gradients at and beside Au. In our tests it moved some heavy elements' by next to nothing, and Bi's in Bi₂Se₃ by over half."], "caution": "Some of these results are doubtful; see the notes after them.", "structure": {"cell": {"a": 2.912, "c": 7.298}, "sites": [["Nb", "1a", 0, 0, 0], ["Rh", "1b", 0.5, 0.5, 0.2457], ["Au", "1b", 0.5, 0.5, 0.7119], ["Zn", "1a", 0, 0, 0.4619]], "relaxed_in": "r²SCAN", "starting_structure": "a calculated one from the Alexandria database"}, "values": {"sites": {"Nb": {"Vzz_1e21_V_per_m2": 2.14, "asymmetry": 0.0, "isotope": "93Nb", "quadrupole_coupling_size_MHz": 16.5, "highest_NQR_line_MHz": 2.75}, "Rh": {"Vzz_1e21_V_per_m2": 2.27, "asymmetry": 0.0}, "Au": {"Vzz_1e21_V_per_m2": -9.26, "asymmetry": 0.0, "Vzz_axis": "along c", "isotope": "197Au", "quadrupole_coupling_size_MHz": 122, "highest_NQR_line_MHz": 61.2}, "Zn": {"Vzz_1e21_V_per_m2": 0.66, "asymmetry": 0.0, "isotope": "67Zn", "quadrupole_coupling_size_MHz": 1.96, "highest_NQR_line_MHz": 0.588}}}, "ground_state": {"method": "r²SCAN", "program": "dft", "energy_above_hull_meV_per_atom": 25, "magnetic_order": "none"}, "notes_on_the_results": {"notes": ["By Löwdin's projections in the DFT code, Au's d orbitals hold 9.66 electrons, and dxy + dx²−y² − (dxz + dyz)/2 − dz² is +0.02, with z along the axis of Vzz. These counts move charge from anions to cations, so they compare only between sites with like neighbours, and to about 0.03 electron. A positive imbalance makes Vzz more positive, but uneven p orbitals, which aren't counted, often outweigh it.", "The gradient at Au is less sure than the known error says. Those of linear gold(I) were 11 to 38% too small, and those of square-planar gold(III) up to 1.9 mm/s off, most of all where the measured one is near zero.", "At Nb, Rh and Zn, a coarser mesh of k-points may change the gradient by up to a quarter, or by 0.04 × 10²¹ V/m² where it is small."]}, "run_times": {"this_property": ["r²SCAN single point with electric field gradients (4 atoms, 15,884 k-points): 3.1 min on 4 vCPUs (Intel Xeon).", "r²SCAN single point with electric field gradients on a coarser k-mesh as a check (4 atoms, 6,272 k-points): 21 s on 4 vCPUs (Intel Xeon).", "r²SCAN single point (4 atoms, 3,468 k-points): 28 s on 4 vCPUs (AMD EPYC).", "Together these used 16 vCPU-minutes."]}}